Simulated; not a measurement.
{"formula": "CsFeO2", "space_group": "Fd-3m", "property": "refractive index and optical absorption", "method": {"name": "r²SCAN+U by independent particles, moved to HSE06's gap, without excitons, local fields, phonons or spin–orbit coupling", "program": "dft", "known_error": "We have no test on magnets, and in our tests on 54 other crystals with direct gaps over 1.2 eV, it missed the refractive index measured below the gap by 3% on average."}, "notes": ["In a magnet one shift for all transitions is crude, and those within an ion's own shell, which colour many such crystals, are missing.", "The onsets share the error of HSE06's gap. In our tests on 44 magnetic insulators of 3d metals, HSE06 missed the measured gap, mostly an edge of absorption, by 0.7 eV on average, and was usually too wide.", "The remaining notes are on the crystal's structure and ground state.", "A real form can lie above another if it is made at high pressure or temperature. DFT can also misrank two forms, as r²SCAN puts rutile above anatase, and hcp Co above bcc.", "In our tests on oxides, the gap in r²SCAN with a U missed measured ones by 0.5 eV on average, and was about as often too wide as too narrow.", "r²SCAN+U can choose the wrong magnetic order, or give one to a crystal that really has none."], "values": {"refractive_index_at_long_wavelengths": 1.87, "electronic_permittivity": 3.49, "refractive_index_at_589_nm": 1.92, "abbe_number": 24, "onset_of_direct_absorption_at_1_per_μm_eV": 5.07, "onset_above_band_gap_eV": 0.09, "onset_of_direct_absorption_at_10_per_μm_eV": 5.07, "direct_absorption_at_589_nm_per_μm": 0, "efficiency_of_an_ideal_solar_cell_0.5_μm_thick_by_direct_absorption_percent": 0.0}, "structure": {"origin_choice": 2, "cell": {"a": 8.538}, "sites": [["Cs", "8a", 0.125, 0.125, 0.125], ["Fe", "8b", 0.375, 0.375, 0.375], ["O", "16d", 0.5, 0.5, 0.5]], "relaxed_in": "r²SCAN+U (U = 2.5 eV on Fe)", "starting_structure": "a calculated one from the Materials Project"}, "ground_state": {"method": "r²SCAN+U", "program": "dft", "energy_above_hull_meV_per_atom": 23, "magnetic_order": "antiferromagnetic"}, "notes_on_the_results": {"notes": ["Every transition is moved up by 1.10 eV, which makes the least direct gap 5.07 eV, as in HSE06. The band gap in HSE06 is 4.98 eV, and without phonons nothing is absorbed between the two.", "The transition across r²SCAN+U's least direct gap, at W, is weak: its Kane energy 2|p|²/m is 0.37 eV, as a mean over polarisations. The first transition at that point whose mean Kane energy is 1 eV or more lies 0.56 eV higher. But absorption is strong just above that gap, so the transition across the least direct gap doesn't describe the edge.", "Up to 12 eV, the mean ε₂, smoothed, has 5 peaks, of which the lowest in energy and the most prominent are 7.4 at 5.8 eV, 3.3 at 8.0 eV, 2.3 at 9.1 eV and 1.4 at 11.0 eV.", "The remaining notes are on the crystal's structure and ground state.", "The crystal lies 23 meV per atom above another structure of this formula, one from the Materials Project in space group Pbca."]}, "run_times": {"this_property": ["HSE06 single point with band energies (8 atoms, 3×3×3 k-mesh, bands at 4 k-points, spin-polarised): 22 s on 16 vCPUs (AMD EPYC).", "r²SCAN+U single point with independent-particle optics, 2 runs (8 atoms, 6×6×6 k-mesh, spin-polarised): 19 s (1 k-point for the optics, 27 empty bands) and 3.3 min (41 empty bands) on 4 vCPUs (AMD EPYC).", "Together these used 20 vCPU-minutes."]}}